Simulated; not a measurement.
{"formula": "GdAgGe", "space_group": "P-62m", "property": "sound speeds, the Debye temperature, and rough estimates of the thermal conductivity", "method": {"name": "Christoffel's equation for sound, starting from the crystal as relaxed in BLYP", "program": "dft", "run_in": "BLYP", "by_quantity": ["Debye temperature, longitudinal speed of sound, transverse speed of sound: BLYP, from the elastic constants"], "in_general": "The elastic constants, from strained cells in the ground state's own method, give the speeds and the Debye temperature. Cahill's model gives the conductivity of a glass, and Slack's formula a rough one for the crystal, with no scattering calculated and the anharmonicity guessed from Poisson's ratio. In our test on 51 measured crystals, with r²SCAN's elastic constants, Slack's was typically off by a factor of 2.6, either way. The ground state's own program gives the stresses. Our own scripts fit the elastic constants to them, and apply the published formulas."}, "structure": {"cell": {"a": 7.423, "c": 4.311}, "sites": [["Gd", "3f", 0.4117, 0, 0], ["Ag", "3g", 0.7449, 0, 0.5], ["Ge", "1a", 0, 0, 0], ["Ge", "2d", "1/3", "2/3", 0.5]], "relaxed_in": "BLYP", "starting_structure": "a measured one from the Crystallography Open Database"}, "values": {"longitudinal_sound_speed_of_a_polycrystal_in_km/s": 3.74, "shear_sound_speed_of_a_polycrystal_in_km/s": 2.13, "Debye_mean_of_the_sound_speeds_in_km/s": 2.36, "highest_sound_speed_in_any_direction_in_km/s": 3.85, "lowest_sound_speed_in_any_direction_in_km/s": 1.98, "acoustic_impedance_of_a_polycrystal_in_MRayl": 30.6, "Debye_temperature_from_the_elastic_constants_in_K": 248, "least_lattice_thermal_conductivity_at_300_K_by_Cahill's_model_in_W/(m_K)": 0.53, "lattice_thermal_conductivity_at_300_K_by_Slack's_formula_in_W/(m_K)": null}, "notes_on_the_results": {"notes": ["Sound, from the elastic constants by the DFT code's BLYP: in a polycrystal 3.74 km/s lengthwise and 2.13 in shear, from a bulk modulus of 65.2 GPa, a shear modulus of 37.0 GPa and a density of 8.18 g/cm³. Its acoustic impedance is 30.6 MRayl.", "The three waves' speeds in km/s are 3.62, 2.28 and 2.07 along a; 3.73, 2.28 and 2.28 along c. Over all directions they range from 1.98 to 3.85.", "Debye temperature: 248 K, from a mean speed of 2.36 km/s, which is over the single crystal's directions and weights the slowest waves most.", "Cahill's model gives 0.53 W/(m K) at 300 K for the conductivity that its lattice would have as a glass, which is roughly the least that it could have.", "In BLYP it is a metal, whose electrons carry and scatter heat, so Slack's estimate is left out."]}, "run_times": {"this_calculation": ["BLYP relaxation in a fixed cell for the elastic constants, 5 runs (9 atoms, 1,296 k-points, spin-polarised): from 67 s (2 steps) to 5.4 min (4 steps) on 16 vCPUs, summing to 16 min."]}}